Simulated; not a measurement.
{"formula": "Hf2ON2", "space_group": "P1", "property": "effective masses", "method": {"name": "r²SCAN without spin–orbit coupling or phonons, as the bare bands' conductivity masses, averaged over each edge's carriers at 300 K", "program": "The DFT code and BoltzTraP2 26.3.1", "known_error": "In our tests against HSE06 with spin–orbit coupling, r²SCAN's mean masses were 8% off for the electrons of 12 semiconductors and 13% off for the holes of nine, which were mostly too light."}, "notes": ["A carrier's mass is the harmonic mean over directions.", "The distance to the next band is the least at one k-point, among the states within 0.1 eV of the edge.", "Coordinates of k are in the reciprocal axes of the conventional cell.", "The remaining notes are on the crystal's structure and ground state.", "The gap in r²SCAN is typically 20 to 30% too narrow, by our tests."], "values": {"electron_mass_mₑ": 0.7, "electron_masses_by_direction_mₑ": {"at 8° from [011]": 0.6, "at 7° from [101]": 0.7, "at 10° from [110]": 0.83}, "electron_density_of_states_mass_mₑ": 0.7, "effective_density_of_conduction_states_at_300_K_per_cm3": 1.5e+19, "conduction_bottom_at": "Γ", "distance_to_the_next_conduction_band_eV": 0.6, "hole_mass_mₑ": 1.6, "hole_masses_by_direction_mₑ": {"at 18° from [1−10]": 1.0, "at 18° from the normal to the ab plane": 1.4, "at 2° from [110]": 7.6}, "hole_density_of_states_mass_mₑ": 2.1, "effective_density_of_valence_states_at_300_K_per_cm3": 7.4e+19, "valence_top_at": "zone-boundary point k = (0.5, 0.5, −0.5)", "distance_to_the_next_valence_band_eV": 0.13}, "structure": {"cell": {"a": 8.673, "b": 8.708, "c": 8.71, "alpha": 109.6, "beta": 109.46, "gamma": 109.2}, "sites": [["Hf", "1a", 0, 0, 0], ["Hf", "1a", 0.0068, 0.5043, 0.5027], ["Hf", "1a", 0.0368, 0.2858, 0.8139], ["Hf", "1a", 0.2152, 0.2423, 0.5359], ["Hf", "1a", 0.2419, 0.0329, 0.784], ["Hf", "1a", 0.2598, 0.5446, 0.2826], ["Hf", "1a", 0.2914, 0.8208, 0.0361], ["Hf", "1a", 0.4685, 0.7854, 0.7488], ["Hf", "1a", 0.4956, 0.5599, 0.0694], ["Hf", "1a", 0.5054, 0.0646, 0.5667], ["Hf", "1a", 0.5303, 0.2754, 0.3072], ["Hf", "1a", 0.7154, 0.7513, 0.544], ["Hf", "1a", 0.7503, 0.5306, 0.7938], ["Hf", "1a", 0.7612, 0.0525, 0.2943], ["Hf", "1a", 0.792, 0.3327, 0.0437], ["Hf", "1a", 0.9706, 0.7905, 0.2568], ["O", "1a", 0.017, 0.2624, 0.0614], ["O", "1a", 0.0248, 0.759, 0.0216], ["O", "1a", 0.2694, 0.4986, 0.5251], ["O", "1a", 0.4833, 0.3176, 0.5495], ["O", "1a", 0.5286, 0.7973, 0.0167], ["O", "1a", 0.5308, 0.0656, 0.8378], ["O", "1a", 0.7667, 0.8102, 0.3333], ["O", "1a", 0.8009, 0.5447, 0.5623], ["N", "1a", 0.0288, 0.5795, 0.2989], ["N", "1a", 0.211, 0.7597, 0.7527], ["N", "1a", 0.225, 0.992, 0.5149], ["N", "1a", 0.2389, 0.5711, 0.0483], ["N", "1a", 0.2805, 0.0772, 0.0582], ["N", "1a", 0.3028, 0.3075, 0.8218], ["N", "1a", 0.4852, 0.4928, 0.277], ["N", "1a", 0.4897, 0.8061, 0.5176], ["N", "1a", 0.5157, 0.0233, 0.3219], ["N", "1a", 0.7118, 0.5303, 0.0165], ["N", "1a", 0.7169, 0.7677, 0.7979], ["N", "1a", 0.7355, 0.2599, 0.2355], ["N", "1a", 0.7836, 0.2949, 0.7759], ["N", "1a", 0.9761, 0.0003, 0.7353], ["N", "1a", 0.9841, 0.2773, 0.5577], ["N", "1a", 0.99, 0.0439, 0.2493]], "relaxed_in": "r²SCAN", "starting_structure": "a calculated one from the Materials Project"}, "ground_state": {"method": "r²SCAN", "program": "dft", "energy_above_hull_meV_per_atom": 2, "magnetic_order": "none"}, "run_times": {"this_property": ["r²SCAN single point with band energies, 5 runs (40 atoms, 3×3×3 k-mesh): from 65 s (bands at 63 k-points) to 4.8 min (bands at 320 k-points) on 16 vCPUs (AMD EPYC), summing to 18 min.", "BoltzTraP2, band interpolation and Boltzmann transport (40 atoms, 6 bands, 585 irreducible k-points): 6 s on 4 vCPUs (AMD EPYC).", "Together these used 4.7 vCPU-hours."]}}